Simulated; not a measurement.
{"material": "GaN with Zn on 25% of the cation sites and Mo on 8.33% of the cation sites, stress-free", "wanted": "its permittivity, stiffness and piezoelectric constants", "series": ["GaN with 3n Zn on cation sites and n Mo on cation sites, in a cell of 48 formula units, stress-free: the number n changes"], "method": "Plane-wave PAW DFT in our DFT code, at 0 K, in a neutral periodic cell of 48 formula units, Ga32Zn12Mo4N48, with a smooth cutoff centred at 570 eV (510 in HSE06). Structures were searched with the learned potential PET-MAD, and relaxed on the forces of r²SCAN+rVV10. The cations are in one fixed quasi-random arrangement. The cell's a and c are relaxed, and it keeps its hexagonal shape. Values in r²SCAN, PBEsol, LDA and HSE06 are each relaxed again in that functional, on its own lattice. Gaps are between the last filled and the first empty level on four k-points that include Γ, after a search for lower electronic states. Optical permittivities and Born charges are by perturbation theory, on k-points that our DFT code refines. The ions' harmonic response, the stiffness and the Berry phases are by finite differences on a shifted 2×2×2 k-mesh, and in HSE06 on those four points.", "definitions": "Permittivities are relative and at fixed strain, stiffnesses are at fixed field, and piezoelectric constants are the proper ones. All are those of one domain, with no part from moving walls, hopping defects or a change of phase. Axis 3 is c, from a cation to the anion that it bonds along c, and the tensors are averaged about it. d33f = e33/C33 and e31f = e31 − e33·C13/C33 are a clamped film's, kt² = e33²/(e33² + ε₀·ε33·C33), and the sound speed is the longitudinal one at open circuit. The effective polar frequency is that at which one vibration with all the Born charges' strength would give the ions' part of the permittivity. The shifts are means along axis 3, for a field or a strain along it, and linearity is tested only there. Coordinations are Hoppe's effective ones.", "known_errors": ["Mean errors of r²SCAN+rVV10 against measurements at room temperature, with marks that were set beforehand: undoped wurtzites' stiffness, 5% on 15 values (mark 10%); undoped wurtzites' piezoelectric constants, 17% on 6 values (mark 20%); undoped wurtzites' static permittivity, 8% on 5 values (mark 15%); d33 in wurtzite alloys other than AlScN, 57% on 4 values (mark 30%), which misses; their gain in d33, 37% on 6 changes with doping (mark 50%); wurtzites' optical permittivity, 12% on 11 values (mark 10%) and 37% on 5 changes with doping (mark 50%), which misses.", "For GaN alone, the sizes were off by these amounts: static permittivity +0 to +1% (2 values); stiffness −2 to +5% (5 values); optical permittivity +1% (1 value).", "Most alloys' measured values are films' or resonators', and laboratories differ by up to about half, so that error may not all be the method's. Strained films, GaN's piezoelectric constants and hosts other than AlN, GaN and ZnO weren't checked against measurements.", "Against denser k-meshes, in three alloys, the semilocal permittivities, stiffnesses and e33 moved by 0.2% at most, and the shears' e by under 2%.", "In 8 polar cells VASP, along our DFT code's patterns of shifts, differed on average by 12.6% in the ions' part of ε33, 1.2% in e33 and 0.3% in C33.", "In 12 nitride alloys, the standard deviation between two or three quasi-random arrangements was 0 to 8% in e33, 1 to 12% in d33f and 0 to 5% in ε33."], "phases": {"wurtzite": {"static_permittivity_33": {"HSE06": 13.68}, "static_permittivity_11": {"HSE06": 12.29}, "optical_permittivity_33": {"HSE06": 6.06}, "optical_permittivity_11": {"HSE06": 5.87}, "e33_C_per_m2": {"HSE06": 0.62}, "e31_C_per_m2": {"HSE06": -0.22}, "e15_C_per_m2": {"HSE06": -0.17}, "d33_pm_per_V": {"HSE06": 2.7}, "d31_pm_per_V": {"HSE06": -1.2}, "d15_pm_per_V": {"HSE06": -2.2}, "d33f_pm_per_V": {"HSE06": 1.99}, "e31f_C_per_m2": {"HSE06": -0.4}, "thickness_coupling_kt2_percent": {"HSE06": 1.0}, "C33_GPa": {"HSE06": 312}, "C11_GPa": {"HSE06": 283}, "C12_GPa": {"HSE06": 112}, "C13_GPa": {"HSE06": 90}, "C44_GPa": {"HSE06": 77}, "sound_speed_along_c_km_per_s": {"HSE06": 7.28}, "gap_eV": {"r²SCAN+rVV10": 0.08, "r²SCAN": 0.11, "PBEsol": 0.02, "LDA": 0.01, "HSE06": 1.03}, "lattice_constants_A": {"r²SCAN+rVV10": [3.219, 5.218], "r²SCAN": [3.227, 5.23], "PBEsol": [3.22, 5.225], "LDA": [3.188, 5.177], "HSE06": [3.233, 5.23]}, "no_value": {"r²SCAN+rVV10": "Its gap is under 0.3 eV, so no response was calculated.", "r²SCAN": "Its gap is under 0.3 eV, so no response was calculated.", "PBEsol": "Its gap is under 0.3 eV, so no response was calculated.", "LDA": "Its gap is under 0.3 eV, so no response was calculated."}, "what_explains_them_in_r²SCAN+rVV10": {"c_over_a": 1.621, "mean_u": 0.3757, "least_and_most_buckling_of_a_column_A": [0.53, 0.73], "volume_per_cation_site_A3": 23.4, "density_g_per_cm3": 6.019, "by_element": {"Ga": {"coordination": 3.8, "bond_A": 1.94, "bader_charge_e": 1.66}, "Mo": {"coordination": 3.9, "bond_A": 1.869, "bader_charge_e": 2.23}, "Zn": {"coordination": 3.7, "bond_A": 2.008, "bader_charge_e": 1.12}, "N": {"coordination": 3.8, "bond_A": 1.95, "bader_charge_e": -1.57}}, "largest_shear_stress_that_the_held_shape_leaves_GPa": 0.2}}}, "changes": {"from": "GaN, stress-free", "the wurtzite phase's static permittivity along c": {"HSE06": 3.4, "methods_agree_on_the_sign": "only one method"}, "the wurtzite phase's e33, in C/m²": {"HSE06": -0.15, "methods_agree_on_the_sign": "only one method"}, "the wurtzite phase's d33 with its plane clamped, in pm/V": {"HSE06": 0.07, "methods_agree_on_the_sign": "only one method"}, "the wurtzite phase's thickness coupling kt², in %": {"HSE06": -0.6, "methods_agree_on_the_sign": "only one method"}, "the wurtzite phase's C33, in GPa": {"HSE06": -89, "methods_agree_on_the_sign": "only one method"}}, "r²SCAN+rVV10_structure_of_the_wurtzite_phase": {"cell_A": [[9.656, 0.0, 0.0], [0.0, 11.149, 0.0], [0.0, 0.0, 10.435]], "fractional_positions": {"Ga": "0.0071 0.0012 0.0035; 0.1596 0.2523 0.9974; 0.9927 0.1622 0.2520; 0.0013 0.9980 0.4980; 0.1652 0.2452 0.4932; 0.9932 0.1620 0.7522; 0.1602 0.4206 0.7557; 0.0022 0.6795 0.2554; 0.1665 0.9146 0.2542; 0.9936 0.5050 0.4995; 0.0027 0.6703 0.7536; 0.1545 0.9084 0.7543; 0.3377 0.1619 0.2538; 0.5071 0.4158 0.2505; 0.5036 0.2497 0.4842; 0.3237 0.5075 0.9977; 0.4999 0.7368 0.0069; 0.4927 0.9104 0.2535; 0.5000 0.7482 0.4986; 0.5066 0.9127 0.7445; 0.8361 0.2544 0.0041; 0.6684 0.1714 0.2498; 0.6677 0.9966 0.4947; 0.8335 0.2522 0.4981; 0.6782 0.1609 0.7467; 0.8382 0.4164 0.7527; 0.6754 0.5063 0.0029; 0.8417 0.9100 0.2519; 0.6690 0.5037 0.4901; 0.8333 0.7476 0.4970; 0.6669 0.6759 0.7523; 0.8347 0.9132 0.7418", "Mo": "0.1654 0.4158 0.2498; 0.3314 0.1651 0.7454; 0.5015 0.4161 0.7491; 0.6672 0.9990 0.9984", "Zn": "0.9964 0.5052 0.9945; 0.1619 0.7490 0.0033; 0.1684 0.7513 0.4989; 0.3265 0.9876 0.0079; 0.5005 0.2500 0.0062; 0.3327 0.9947 0.4887; 0.3325 0.6812 0.2574; 0.3428 0.5074 0.4921; 0.3306 0.6826 0.7548; 0.8259 0.4173 0.2534; 0.8368 0.7382 0.0069; 0.6658 0.6686 0.2527", "N": "0.9997 0.0021 0.1877; 0.1645 0.2492 0.1878; 0.9977 0.1681 0.4391; 0.1605 0.4135 0.4307; 0.9969 0.0018 0.6876; 0.1660 0.2461 0.6876; 0.9980 0.1686 0.9382; 0.1707 0.4122 0.9376; 0.0163 0.4981 0.1953; 0.1621 0.7548 0.1926; 0.9938 0.6630 0.4384; 0.1599 0.9233 0.4368; 0.0012 0.4980 0.6869; 0.1607 0.7529 0.6896; 0.9986 0.6661 0.9322; 0.1607 0.9227 0.9336; 0.3336 0.0021 0.1946; 0.4990 0.2478 0.1932; 0.3341 0.1739 0.4411; 0.5090 0.4130 0.4376; 0.3355 0.0070 0.7000; 0.5041 0.2451 0.6905; 0.3267 0.1706 0.9191; 0.4968 0.4194 0.9251; 0.3280 0.4839 0.1865; 0.5015 0.7565 0.1845; 0.3390 0.6698 0.4438; 0.5077 0.9154 0.4372; 0.3410 0.4808 0.6938; 0.5053 0.7545 0.6870; 0.3375 0.6644 0.9423; 0.5132 0.9187 0.9353; 0.6690 0.0012 0.1789; 0.8337 0.2451 0.1869; 0.6698 0.1642 0.4375; 0.8331 0.4157 0.4470; 0.6681 0.0007 0.6854; 0.8341 0.2506 0.6883; 0.6688 0.1605 0.9356; 0.8255 0.4115 0.9356; 0.6603 0.4973 0.1822; 0.8373 0.7522 0.1933; 0.6674 0.6667 0.4478; 0.8341 0.9177 0.4383; 0.6614 0.4986 0.6916; 0.8337 0.7500 0.6872; 0.6626 0.6642 0.9342; 0.8270 0.9311 0.9349"}}, "run_times": ["one phase's search with PET-MAD, and its r²SCAN+rVV10 relaxations in our DFT code, 2 runs (96 atoms): 157 to 414 s each on 8 vCPUs (AMD EPYC, Intel Xeon).", "r²SCAN+rVV10 relaxations and responses to fields and strains, for 1 phase, in our DFT code (96 atoms): 182 s on 16 vCPUs (AMD EPYC).", "the phases relaxed again in r²SCAN, in our DFT code, with steps from PET-MAD (96 atoms): 92 s on 8 vCPUs (Intel Xeon).", "r²SCAN relaxations and responses to fields and strains, for 1 phase, in our DFT code (96 atoms): 168 s on 16 vCPUs (Intel Xeon).", "the phases relaxed again in PBEsol, in our DFT code, with steps from PET-MAD (96 atoms): 52 s on 8 vCPUs (Intel Xeon).", "PBEsol relaxations and responses to fields and strains, for 1 phase, in our DFT code (96 atoms): 166 s on 16 vCPUs (Intel Xeon).", "the phases relaxed again in LDA, in our DFT code, with steps from PET-MAD (96 atoms): 71 s on 8 vCPUs (Intel Xeon).", "LDA relaxations and responses to fields and strains, for 1 phase, in our DFT code (96 atoms): 68 s on 16 vCPUs (Intel Xeon).", "HSE06 relaxations and responses to fields and strains, for 1 phase, in our DFT code (96 atoms): 18,990 s on 16 vCPUs (Intel Xeon)."]}